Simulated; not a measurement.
{"formula": "CsCd4As3", "space_group": "P4/mmm", "property": "lattice thermal conductivity", "of": {"temperature_K": 600}, "method": {"name": "the phonons' Boltzmann equation with three-phonon, four-phonon and isotope scattering, and wave-like tunnelling between branches, on forces from r²SCAN+rVV10", "program": "The DFT code, phono3py 4.13 and FourPhonon 1.3, with our own scripts for the force constants", "known_error": "In our tests near 300 K, some in PBEsol, crystals that were too anharmonic for this method or had imaginary modes came out at 0.3 to 4 times the measured value."}, "notes": ["An element's sites are numbered in the order in which the structure lists them.", "Wavevectors q are in the reciprocal axes of the conventional cell."], "caution": "Some of these results are doubtful; see the notes after them.", "structure": {"cell": {"a": 4.498, "c": 10.788}, "sites": [["Cs", "1a", 0, 0, 0], ["Cd", "4i", 0, 0.5, 0.3365], ["As", "1b", 0, 0, 0.5], ["As", "2h", 0.5, 0.5, 0.1981]], "relaxed_in": "r²SCAN+rVV10", "starting_structure": "a measured one from the Crystallography Open Database"}, "values": {"conductivity_W_per_m_K": null}, "ground_state": {"method": "r²SCAN+rVV10", "program": "dft", "energy_above_hull_meV_per_atom": 0, "magnetic_order": "none"}, "notes_on_the_results": {"notes": ["The conductivity isn't settled, since in displacements as large as thermal motion's at 600 K the cubic forces are 38.6% of the harmonic ones, and we trust force constants of the lattice at rest only up to 30%. The fitted force constants give no imaginary phonon.", "Its phonons' widths are on average 11.6% of their frequencies, where we trust this perturbation theory only up to 8%. The solution itself came to 0.57 W/(m K), as a mean over directions. That and the figures below may be far off, and count as no values. In our tests, crystals that were too anharmonic mostly came out at 0.4 to 0.9 times their measured conductivities, but CuI at 4 times. The force constants were fitted to the forces in 90 randomly displaced supercells, with Born charges found by perturbation theory with r²SCAN.", "By direction, the solution came to 0.70 W/(m K) in the plane of a and b, and 0.31 along c.", "The heat capacity is 1.51 MJ/(m³ K). In displacements as large as classical thermal motion's, the cubic forces are 39% of the harmonic ones. The strongest bonds set that figure, which says little of a loosely held atom. Over all the modes, most of which carry little heat, the phonons' widths are on average 11.6% of their frequencies. Four-phonon collisions make 26% of the scattering of those that carry the heat.", "Half of the heat is carried by phonons below 31 cm⁻¹, and nine tenths below 78, in a spectrum that reaches 194. Half is carried by free paths of over 6.1 nm, in modes that hold 1.3% of the heat capacity. Half is carried by phonons that are faster than 1.5 km/s, and half by those that live longer than 4.7 ps. These medians follow whichever modes still carry the heat, so more scattering can raise them. Those figures are of the mean over directions. In the worst one, half of the heat is carried by modes that hold 0.20% of the heat capacity, and the carriers' velocities have a median component that way of 1.0 km/s, and their lifetimes a median of 8.4 ps. In the best, those are 1.1%, 1.2 km/s and 4.4 ps.", "By frequency, in steps of 20 cm⁻¹ from zero, the shares of the heat are 28, 36, 19, 8, 3 and 2%, with 4% above 120. By branch, counted from the lowest at each wavevector, the first 6 carry 14, 25, 27, 6, 4 and 3%, and the other 18 together 23%.", "These are the 8 modes with the largest shares of the heat on this mesh of 1,125 wavevectors, each with its number of equivalent wavevectors, its frequency, speed and lifetime, and their joint share: branch 3 at q = (1/15, 0, 0), ×4, 17 cm⁻¹, 3.4 km/s, 26 ps, 7.6%; branch 2 at q = (1/15, 0, 1/5), ×8, 13 cm⁻¹, 1.6 km/s, 28 ps, 3.7%; branch 3 at q = (1/15, 0, 1/5), ×8, 22 cm⁻¹, 2.7 km/s, 7.0 ps, 2.7%; branch 3 at q = (1/15, 1/15, 0), ×4, 23 cm⁻¹, 3.1 km/s, 11 ps, 2.6%; branch 2 at q = (1/15, 1/15, 0), ×4, 14 cm⁻¹, 1.9 km/s, 30 ps, 2.5%; branch 2 at q = (1/15, 0, 0), ×4, 8 cm⁻¹, 1.6 km/s, 34 ps, 2.4%; branch 3 at q = (0, 0, 1/5), ×2, 16 cm⁻¹, 2.5 km/s, 17 ps, 1.8%; branch 3 at q = (1/15, 1/15, 1/5), ×8, 26 cm⁻¹, 2.6 km/s, 5.7 ps, 1.8%. The modes nearest Γ also stand for the longer waves that the mesh misses, so their shares, and those of the lowest frequencies, depend on the mesh. The four-phonon rates are sampled at random, so the lifetime and share of a mode that is scattered mostly that way can be far off.", "It would be 33% higher without four-phonon scattering, the same with one isotope of each element, and 1% lower by relaxation times, which treat every collision as resisting the flow. Tunnelling between modes gives 26% of it, or 0.15 W/(m K), which is left out of the shares of the heat above. Our own correction for the longest sound waves, which phono3py's mesh samples poorly, gives 8% of the conductivity. In grains of 100 nm, whose walls scatter every phonon, it is 0.51 W/(m K), or 89% as much. That includes 0.15 W/(m K) of tunnelling, which was calculated again with the walls' scattering added to the modes' widths. Of the heat in those grains, tunnelling aside, half is carried below 35 cm⁻¹ and nine tenths below 80, and the lowest three branches carry 60%. With tunnelling, the conductivity within such a grain is 0.63 W/(m K) along a, 0.63 along b and 0.28 along c. Tunnelling isn't calculated again for the mean values without four-phonon scattering and with one isotope of each element, but is held at 0.15 W/(m K).", "By the fitted force constants, the lowest optical mode at Γ is 41 cm⁻¹, moving the atoms mostly perpendicular to c, with 72% of its kinetic energy on Cd and 28% on As (28% on As2); and the lowest mode of the waves that double the cell, at Z, is 19 cm⁻¹, moving the atoms mostly perpendicular to c, with 69% of its kinetic energy on Cd and 31% on As (17% on As1 and 14% on As2). Under 40 cm⁻¹ the fit can be off by tens of cm⁻¹, and can hide a weak instability. A mode can be low because its atoms are heavy, so these shares needn't show which atom is held most loosely.", "At 600 K its phonons are strongly damped. Heat then also shifts their frequencies, which is left out, and can change the value by a third or more.", "A separate calculation of its harmonic spectrum, by frozen waves, found no imaginary mode at its own wavevectors.", "The remaining notes are on the crystal's structure and ground state.", "An estimate puts this formula's other structure higher. It rests on a stored DFT result in the DFT code's r²SCAN, shifted by a fit to the scale of the DFT code's r²SCAN+rVV10. Only the shift depends on a structure that a learned potential relaxed.", "At its size, the gap in r²SCAN+rVV10 is typically 20 to 40% too narrow, by our tests, and can be under half the real one."]}, "run_times": {"this_property": ["Drawing of randomly displaced supercells: 1 s on 4 vCPUs (Intel Xeon).", "r²SCAN+rVV10 single point, 94 runs: from 8 s (24 atoms, 12 k-points) to 31 s (40 atoms, 18 k-points) on 16 vCPUs (AMD EPYC), summing to 20 min.", "r²SCAN DFPT permittivity and Born charges with their ground state (8 atoms, 196 k-points, 768-point k-mesh for the density and further k-points of its own for the field's response): 40 s on 16 vCPUs (AMD EPYC).", "phono3py and FourPhonon, phonon Boltzmann transport with three-phonon scattering and randomly sampled four-phonon processes, after a fit of force constants to given forces (8 atoms, 1,125 three-phonon q-points): 2.7 min on 16 vCPUs (AMD EPYC).", "Together these used 6.4 vCPU-hours."]}}